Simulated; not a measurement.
{"formula": "TlGaSnSe3", "space_group": "Cmcm", "property": "Mössbauer parameters", "of": {"nucleus": "119Sn"}, "method": {"name": "r²SCAN+rVV10", "program": "dft", "known_error": "These runs use's own PAW data, which differ from the ground state's."}, "notes": ["The parameters are for atoms at rest. Velocities are for the γ ray of 23.87 keV. The splitting has the sign of eQVzz, for the excited level's tabulated quadrupole moment Q of −132 mb (Stone, IAEA, INDC(NDS)-0833, 2021).", "The isomer shift is against CaSnO₃ or SnO₂, from the density at the nucleus by a straight line that is fitted to the measured shifts of 27 sites. How well it ranks similar crystals hasn't been tested.", "Spin–orbit coupling is left out, which can move the gradients at and beside Tl and Sn. In our tests it moved some heavy elements' by next to nothing, and Bi's in Bi₂Se₃ by over half."], "caution": "The crystal's structure or ground state is in some doubt; see the notes after the results.", "values": {"sites": {"Sn": {"isomer_shift_mm_per_s": 3.83, "quadrupole_splitting_mm_per_s": -0.29, "Vzz_1e21_V_per_m2": 3.51, "asymmetry": 0.17, "Vzz_axis": "at 16° to its shortest bond (to Se)"}}}, "structure": {"cell": {"a": 4.1, "b": 14.319, "c": 11.402}, "sites": [["Tl", "4c", 0, 0.2558, 0.25], ["Ga", "4c", 0, 0.548, 0.25], ["Sn", "4a", 0, 0, 0], ["Se", "4c", 0, 0.9427, 0.25], ["Se", "8f", 0, 0.3614, 0.5753]], "relaxed_in": "r²SCAN+rVV10", "starting_structure": "a calculated one from the Open Quantum Materials Database"}, "ground_state": {"method": "r²SCAN+rVV10", "program": "dft", "energy_above_hull_meV_per_atom": 76, "magnetic_order": "none"}, "notes_on_the_results": {"notes": ["By Löwdin's projections in the DFT code, Sn's valence shell holds 1.89 s and 1.67 p electrons, of which the p orbital along the axis of Vzz holds 0.53 electrons, and the two across it 0.57 each on average. These counts move charge from anions to cations, so they compare only between sites with like neighbours, and to about 0.03 electron. In our tests an imbalance of under 0.2 electron followed the gradient poorly. In a few test crystals an s electron was worth about +3.6 mm/s of shift, and a p electron −0.4.", "The remaining notes are on the crystal's structure and ground state.", "The ground state's bands, in r²SCAN+rVV10, touch or overlap only slightly, and that functional can close a real gap."]}, "run_times": {"this_property": ["r²SCAN+rVV10 single point with electric field gradients (12 atoms, 648 k-points): 76 s on 4 vCPUs (Intel Xeon).", "r²SCAN+rVV10 single point with electric field gradients on a coarser k-mesh as a check (12 atoms, 288 k-points): 52 s on 4 vCPUs (Intel Xeon).", "r²SCAN+rVV10 single point (12 atoms, 108 k-points): 33 s on 4 vCPUs (Intel Xeon).", "Together these used 11 vCPU-minutes."]}}